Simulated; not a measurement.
{"material": "amorphous Al₀.₉Si₀.₁O₁.₅₅ on monolayer WS₂", "family": "amorphous insulators on monolayer channels", "design": {"channel": "WS2", "host": "Al", "guest": "Si", "share": 0.1, "nitrogen": 0}, "what": "band alignment of amorphous Al₀.₉Si₀.₁O₁.₅₅ and monolayer WS₂, as the mean of 8 stacks", "method": "A stack is periodic, with one perfect trigonal prismatic sheet of 12 formula units between the two faces of a film of the insulator. The film was melted and quenched alone by the learned potential PET-MAD, with every mass set to 25 u, and four hydrogens on each face, which extra anions balance (two H₂O in an oxide). Restraints kept it within 21 Å, the anions apart, and each hydrogen on an anion near its face. That potential, with D3's dispersion, laid the sheet on the film and set the stack's height. Then r²SCAN+rVV10 relaxed its atoms for up to about eight steps at Γ, and r²SCAN at one other k-point lined up the sheet and the film's middle by the potentials at their atoms. The insulator's edges are medians over 6 cells of the glass alone, which PET-MAD quenched and r²SCAN relaxed. They are from PBE0 with 1/ε∞ of exact exchange, in one snapshot of PET-MAD's zero-point and 300 K vibrations. The sheet is cut from the 2H crystal, as r²SCAN+rVV10 relaxes that. Its edges are the free sheet's in HSE06, each moved as spin–orbit coupling moves r²SCAN's. The code is our DFT code, but for the crystal, the spin–orbit shifts and the glass's ε∞, which are VASP's. VASP is version 6.6.1, in our patched build r9 for the channel, and our patched build r10 for the permittivity. Stacks and cells of the glass are tested by their structures, with limits of our own, and those that fail are left out of the means. A stack fails if its film flew apart in the melt, if its film is polarised, if it holds a molecule of N₂, or if it partly crystallised. A cell of the glass fails for either of the last two reasons, and also counts as partly crystallised if neighbouring cations' bond-order vectors q₆ overlap by over 0.5 on average. One with a bond between two anions is also run in r²SCAN on 2×2×2 k-points, and fails unless it has a gap of at least 0.5 eV there. Any that fail several tests are counted under only one. The method's own check against measurements was made without these tests. A film counts as polarised if its ions' formal charges, such as −2 for O, add up to a dipole of over 15 e Å, or if its potential varies by over 1 eV with depth. That potential is r²SCAN's at the atoms, less the bulk glass's, averaged over each of six layers 3 Å deep, and without the part that the two surfaces share in the median of this design's films. PET-MAD gives forces in two ways, as the gradient of its energy and by a quicker direct prediction, which needn't agree with it. The glass alone was quenched with the gradient. The stacks, and the glasses in the method's own check against measurements, were quenched with the direct forces. The optical permittivity is from r²SCAN in VASP.", "check_against_measurements": {"summary": "This method failed its check, against 20 barriers for holes by photoemission on MoS₂ and WS₂ of one or more layers. A change of insulator was 1.31 eV off (root mean square), where 0.5 was allowed and predicting no change gives 1.28. The values were 1.0 eV off, and the worst, one each of TiO₂ and ZnO, 2.5 eV. Three changes of channel on silica were 0.95 eV off, against 0.57. Six conduction edges by internal photoemission were from 0.4 eV too low to 1.4 eV too high. These figures are from before hydrogen was tethered to the anions in the melt. The channel's gap, which the barrier for electrons subtracts, is unchecked, as are the density, the permittivity and the bonds.", "properties": {}}, "caveats": ["A stack has a gap if r²SCAN gives it over 0.3 eV at its one k-point. The others are averaged in, and the mean is unsound if they are the majority.", "By our own rule, a cell is partly crystallised if its cations' strongest Bragg peak is over half a perfect crystal's. Glassy ones have 0.15 to 0.4 of it, and some lie between.", "The hybrid's gaps of these glasses can miss those of real films by about 2 eV either way. Silica's is 9.9 eV against a measured 8.9 (Afanas'ev and Stesmans, 2000).", "The quick quench leaves defects in some films, such as molecules of water, or silicon with under four anions."], "caution": "Some of these results are doubtful; see the notes after them.", "against_photoemission": "This very pair wasn't compared. In the check's Al₂O₃ on monolayer WS₂, the barrier for holes is 0.32 eV above one group's measured value. This design may miss by another amount.", "percent_of_stacks_with_a_gap": 100.0, "channel_gap_ev": 2.09, "values": {"electron_barrier_ev": 1.89, "hole_barrier_ev": 3.456, "insulator_gap_ev": 7.435, "density_g_cm3": 2.859, "optical_permittivity": 2.587}, "standard_errors_of_sampling": {"electron_barrier_ev": 0.275, "hole_barrier_ev": 0.294, "insulator_gap_ev": 0.129, "density_g_cm3": 0.05, "optical_permittivity": 0.032}, "standard_deviation_between_stacks_ev": 0.774, "with_the_glass_edges_from": {"r2scan": {"electron_barrier_ev": 1.012, "hole_barrier_ev": 1.421}, "hse06": {"electron_barrier_ev": 1.24, "hole_barrier_ev": 2.277}, "dielectric_dependent_pbe0_at_rest": {"electron_barrier_ev": 2.022, "hole_barrier_ev": 3.603}}, "tests_of_the_structures": {"stacks": {"calculated": 16, "passed": 8, "polarised": 7, "flown_apart": 1}, "cells_of_the_glass": {"calculated": 6, "passed": 6}}, "estimate_for_four_sheets": {"how": "No such stack was calculated. Four free sheets' edges are placed by the potentials at their outermost sheet's atoms, in the monolayer's line-up. They are from a 6×6 k-mesh, which can widen the gap by about 0.1 eV.", "electron_barrier_ev": 1.925, "hole_barrier_ev": 3.837, "channel_gap_ev": 1.674}, "definitions": "The barrier for holes is the channel's valence edge less the insulator's, and that for electrons is the insulator's conduction edge less the channel's. By our own rule, the glass's valence edge passes over one filled level for every 20 anions, which in oxides usually puts it 0.2 to 0.7 eV under the highest, and with nitrogen can put it further. Its conduction edge passes over up to as many empty levels that are spread over fewer than ten atoms.", "notes_on_the_results": {"caveats": ["The barriers rest on the dipoles of the film's faces, which the potential and the assumed amount of hydrogen set, and the standard errors leave that out. The potential feels no long-range field, and nothing keeps a film unpolarised. So a stack's barriers are for the film's middle, between faces whose own can differ by up to 1 eV in the stacks that count. An insulator that is grown on a sheet may meet it quite differently, and its screening of the sheet's gap isn't included."]}, "run_times": ["r²SCAN and HSE06 on the channel in our DFT code, 2 runs (3 to 12 atoms): 22 to 28 s each on 16 vCPUs (AMD EPYC, Intel Xeon).", "melt and quench of the film with PET-MAD, 16 runs (147 atoms): 881 to 2,013 s each on 4 vCPUs (Intel Xeon).", "relaxation of the sheet on the film with PET-MAD and D3, 16 runs (183 atoms): 630 to 2,398 s each on 4 vCPUs (AMD EPYC).", "r²SCAN+rVV10 relaxation of the stack in our DFT code, 16 runs (183 atoms): 53 to 1,229 s each on 16 vCPUs (AMD EPYC, Intel Xeon).", "melt, quench and vibrations of the glass with PET-MAD, on its energy's gradient, 6 runs (125 atoms): 4,463 to 4,611 s each on 4 vCPUs (AMD EPYC).", "r²SCAN relaxation of the glass in our DFT code, 6 runs (125 atoms): 143 to 1,448 s each on 16 vCPUs (AMD EPYC, Intel Xeon).", "levels of the glass in our DFT code, once with HSE06 and twice with dielectric-dependent PBE0, 6 runs (125 atoms): 157 to 767 s each on 16 vCPUs (AMD EPYC, Intel Xeon)."]}